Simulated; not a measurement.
{"formula": "CdV2O6", "space_group": "C2/m", "property": "point defect", "of": {"defect": "interstitial V"}, "method": {"name": "HSE06 supercell at one k-point, with the atoms held where r²SCAN left them after a search in PBEsol, and corrected for its size", "program": "VASP 6.6.1, with our DFT code for the band gap and the permittivities, and pydefect 0.10.1 for the correction"}, "notes": ["Charges from +5 to −1 were calculated, in a supercell of 72 atoms whose images lie 9.9 Å apart. There, at one mean-value k-point, away from Γ, VASP relaxed 33 defect structures with PBEsol, and then, with r²SCAN, the best at each charge that the defect held. A relaxation stops, often at its first step in the second functional, once it is predicted to gain under 4 meV more in the first or 8 meV in the second, and that gain is counted. One that runs out of steps may have up to 50 meV left. The size correction (after Kumagai and Oba) uses a static permittivity of 9 to 27 by axis.", "Only its likeliest places were calculated, so a lower one may have been missed. Only the nearest neighbours are listed, so longer bonds may be left out.", "In such a compound of V, HSE06's gap may be too wide as well as too narrow, and the levels' depths err with it.", "The remaining notes are on the crystal's structure and ground state.", "In our tests on thirteen oxides of pentavalent V, the gap in r²SCAN was from 13% narrower than the measured one to 30% wider, and more often wider."], "caution": "Some of these results are doubtful; see the notes after them.", "structure": {"cell": {"a": 9.403, "b": 3.538, "c": 6.979, "beta": 112.48}, "sites": [["Cd", "2a", 0, 0, 0], ["V", "4i", 0.1863, 0, 0.6398], ["O", "4i", 0.0298, 0, 0.6976], ["O", "4i", 0.3051, 0, 0.4361], ["O", "4i", 0.3338, 0, 0.8706]], "relaxed_in": "r²SCAN", "starting_structure": "a measured one from the Crystallography Open Database"}, "values": {"host_band_gap_eV": 3.69, "stable_charges": null, "transition_levels": [{"charges": "+5/+4", "above_valence_band_eV": null, "below_conduction_band_eV": null}, {"charges": "+4/+1", "above_valence_band_eV": null, "below_conduction_band_eV": null}]}, "ground_state": {"method": "r²SCAN", "program": "our DFT code", "energy_above_hull_meV_per_atom": 0, "magnetic_order": "none"}, "notes_on_the_results": {"notes": ["VASP then ran HSE06 on seven of the defect's structures and on the perfect cell, with the atoms held. Those are the states that were stable in r²SCAN or might become so, with any other spin that lay lowest in PBEsol but that neither of the two could hold, and the hybrid hasn't tested any other charge. The valence-band top is the perfect cell's highest level, moved by r²SCAN's step from its k-point to the true top, and the gap of 3.7 eV is HSE06's by our DFT code.", "A charge of −1 isn't counted, since its last carriers may belong to the host, and stay near the defect only in so small a cell. But it may be a real state of the defect.", "As the Fermi level rises through the gap, the defect's charge seems to go from +5 to +4, then +1, then −1. (+5/+4) isn't settled, and came out 1.38 eV above the valence-band top and 2.31 eV below the conduction-band bottom. (+4/+1) isn't settled, and came out 2.02 eV above the valence-band top and 1.67 eV below the conduction-band bottom. It takes more than one electron at once (negative U), and there the charge +3 lies 0.24 eV higher and +2 lies 0.10 eV higher. (+1/−1) isn't settled, and came out 2.82 eV above the valence-band top and 0.87 eV below the conduction-band bottom. It takes more than one electron at once (negative U), and there the charge 0 lies 0.45 eV higher.", "Counting from the valence-band top, the study from r²SCAN's energies, in the same gap, has (+5/+4) at 1.59 eV; (+4/+3) at 1.98 eV; (+3/+2) at 2.12 eV; (+2/+1) at 2.98 eV; (+1/0) not settled.", "At a charge of +4, with one unpaired electron and 77% of the atoms' spin on one V, it has 5 O at 1.67 to 2.01 Å, and one O atom has moved 0.8 Å towards it. At a charge of +1, with four unpaired electrons and 88% of the atoms' spin on four V, it has 6 O at 1.84 to 2.12 Å. At a charge of +5, it has 4 O at 1.66 to 1.86 Å, and one O atom has moved 0.8 Å towards it. At a charge of −1, with two unpaired electrons and 89% of the atoms' spin on six V, it has 6 O at 1.81 to 2.14 Å.", "At a charge of −1, HSE06 leaves a force of 2.9 eV/Å, net of any in the perfect cell, on an atom, so that state might gain up to some tenths of an eV by relaxing.", "Where V has a partly filled d or f shell, its levels are less sure, since its structures and spins come from semilocal functionals, and a hybrid too can misplace such a shell. At a charge of −1 the host's own atoms have taken moments in the hybrid, which the runs without spin lack. That can make it far too stable, so these levels and energies can't be trusted. At a charge of +5 the correction for the cell's size is 2.8 eV. It takes the charge as a point, and hasn't been tested here at so high a charge, so what rests on that state is less sure than usual.", "In r²SCAN another spin lay about as low at a charge of +3 and +2. The hybrid may not have been run with that spin, so such a charge may be more stable than it seems here.", "Another form of this crystal is 1 meV per atom lower, so this one may be unstable to a distortion that this supercell can't hold."], "on_the_method": {"known_error": "This sort of defect wasn't checked systematically, but donors' levels deeper than 0.1 eV were 0.3 eV from measured ones on average, and anion vacancies' 0.5 eV."}}, "run_times": {"this_property": ["Our DFT code, r²SCAN single point (9 atoms, 100 k-points): 6 s on 4 vCPUs (Intel Xeon 6975P-C).", "Our DFT code, HSE06 single point with band energies (9 atoms, 100 k-points, bands at 6 k-points): 36 s on 16 vCPUs (AMD EPYC).", "Our DFT code, r²SCAN single point with band energies (9 atoms, 225 k-points, bands at 4 k-points): 15 s on 4 vCPUs (Intel Xeon Platinum 8259CL).", "Our DFT code, r²SCAN DFPT Γ-point phonons, permittivity and Born charges with their ground state (9 atoms, 144 k-points, further k-points of its own for the field's response): 14 s on 16 vCPUs (AMD EPYC).", "pydefect, finite-size charge corrections, 44 runs: 2 to 3 s each on 4 vCPUs, summing to 1.7 min.", "Its runs, timed or not, include those on the perfect crystal, and the semilocal search for the defect's structures."]}}